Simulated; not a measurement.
{"formula": "BaSr5Te6", "space_group": "C2/m", "property": "lattice thermal conductivity", "of": {"temperature_K": 600}, "method": {"name": "the phonons' Boltzmann equation with three-phonon, four-phonon and isotope scattering, and wave-like tunnelling between branches, on forces from r²SCAN+rVV10", "program": "The DFT code, phono3py 4.13 and FourPhonon 1.3, with our own scripts for the force constants", "known_error": "In our test of r²SCAN near 300 K on 44 crystals that are bonded in three dimensions, it lay typically 13% above single crystals' measured values and 50% above polycrystals', and one in ten was off by a factor of 2."}, "notes": ["Ba and Sr are ordered here on sites with like surroundings, over which a real sample may mix them at random. The conductivity is the ordered model's. Scattering by disorder is left out, so the disordered alloy's may be several times lower, above all where it mixes unlike masses.", "The conductivity is a mean over directions, for the perfect lattice as it is at 0 K, whether or not that survives to this temperature.", "The force constants were fitted to the forces in 118 randomly displaced supercells, with Born charges found by perturbation theory with r²SCAN.", "The strongest bonds set the cubic forces' share, which says little of a loosely held atom.", "The carriers' medians are weighted by the heat that each mode carries, and that of the free path needn't be the product of the other two. These medians follow whichever modes still carry the heat, so more scattering can raise them.", "Branches are counted from the lowest at each wavevector.", "The phonons' mesh has 810 wavevectors, and a listed mode's share of the heat is that of all its equivalent wavevectors together. The modes nearest Γ also stand for the longer waves that the mesh misses, so their shares, and those of the lowest frequencies, depend on the mesh. The four-phonon rates are sampled at random, so the lifetime and share of a mode that is scattered mostly that way can be far off.", "Tunnelling between branches is in the conductivity, and is left out of the shares of the heat and of the medians.", "This cell is nearly made up of copies of a smaller one, whose branches it folds together, so tunnelling's share isn't settled. In our test, on structures that a learned potential relaxed and with its forces, practically pure MgO, Si and AlN in cells of 16 to 64 atoms got 11 to 25% less conductivity than in their own cells, and up to 22% of it counted as tunnelling, against under 1%.", "An element's sites are numbered in the order in which the structure lists them.", "Wavevectors q are in the reciprocal axes of the conventional cell. After ≡ comes the shortest equivalent one.", "The values leave out spin–orbit coupling.", "The remaining notes are on the crystal's structure and ground state.", "The gap in r²SCAN+rVV10 is typically 20 to 30% too narrow, by our tests.", "With spin–orbit coupling a gap in r²SCAN+rVV10 is usually too narrow, so it needn't be nearer the real one than the gap without."], "values": {"conductivity_W_per_m_K": 3.2, "conductivity_by_axis_W_per_m_K": {"a": 3.2, "b": 3.0, "c": 3.3}, "principal_conductivities_W_per_m_K": [3.0, 3.1, 3.3], "isotopically_pure_conductivity_W_per_m_K": 3.2, "conductivity_in_100_nm_grains_W_per_m_K": 2.5, "conductivity_by_axis_within_one_100_nm_grain_W_per_m_K": {"a": 2.5, "b": 2.4, "c": 2.6}, "frequency_below_which_heat_is_carried_in_100_nm_grains_cm-1": {"50%": 55, "90%": 88}, "percent_of_heat_by_the_lowest_three_branches_in_100_nm_grains": 44, "lattice_thermal_diffusivity_mm2_per_s": 2.9, "isochoric_heat_capacity_MJ_per_m3_K": 1.08, "heat_carriers": {"median_free_path_nm": 15, "median_speed_km_per_s": 1.7, "median_lifetime_ps": 7.8, "percent_of_heat_capacity_that_carries_half_the_heat": 5.2}, "frequency_below_which_heat_is_carried_cm-1": {"50%": 49, "90%": 84}, "percent_of_heat_by_frequency_cm-1": {"0 to 10": 5, "10 to 20": 12, "20 to 30": 10, "30 to 40": 12, "40 to 50": 13, "50 to 60": 14, "60 to 70": 11, "70 to 80": 9, "80 to 90": 7, "90 to 100": 3, "over 100": 3}, "percent_of_heat_by_branch": {"1": 26, "2": 14, "3": 14, "4": 4, "5": 5, "6": 5, "7 to 36": 32}, "modes_that_carry_the_most_heat": [{"branch": 1, "at": "q = (0, 1/5, 0)", "equivalent_wavevectors": 2, "frequency_cm-1": 8, "speed_km_per_s": 1.8, "lifetime_ps": 420, "percent_of_heat": 1.9}, {"branch": 3, "at": "q = (0, 0, 1/9)", "equivalent_wavevectors": 2, "frequency_cm-1": 16, "speed_km_per_s": 3.4, "lifetime_ps": 85, "percent_of_heat": 1.4}, {"branch": 1, "at": "q = (1/9, 0, −1/9)", "equivalent_wavevectors": 2, "frequency_cm-1": 10, "speed_km_per_s": 1.7, "lifetime_ps": 320, "percent_of_heat": 1.4}, {"branch": 2, "at": "q = (1/9, 0, −1/9)", "equivalent_wavevectors": 2, "frequency_cm-1": 10, "speed_km_per_s": 1.7, "lifetime_ps": 320, "percent_of_heat": 1.4}, {"branch": 3, "at": "q = (1/9, 0, 0)", "equivalent_wavevectors": 2, "frequency_cm-1": 16, "speed_km_per_s": 3.4, "lifetime_ps": 83, "percent_of_heat": 1.3}, {"branch": 1, "at": "q = (0, 1/5, 1/9)", "equivalent_wavevectors": 4, "frequency_cm-1": 12, "speed_km_per_s": 1.8, "lifetime_ps": 140, "percent_of_heat": 1.1}, {"branch": 1, "at": "q = (1/9, 1/5, 0)", "equivalent_wavevectors": 4, "frequency_cm-1": 12, "speed_km_per_s": 1.8, "lifetime_ps": 130, "percent_of_heat": 1.1}, {"branch": 1, "at": "q = (1/9, 1/5, 1/9)", "equivalent_wavevectors": 4, "frequency_cm-1": 16, "speed_km_per_s": 1.6, "lifetime_ps": 160, "percent_of_heat": 0.9}], "heat_capacity_weighted_anharmonic_linewidth_percent_of_frequency": 2.4, "that_linewidth_without_four_phonon_scattering_percent": 1.2, "cubic_forces_at_classical_thermal_displacements_percent_of_harmonic": 29, "four_phonon_percent_of_heat_carrying_phonons_scattering": 20, "tunnelling_percent_of_conductivity": null}, "structure": {"cell": {"a": 8.24, "b": 14.271, "c": 8.238, "beta": 109.49}, "sites": [["Ba", "2a", 0, 0, 0], ["Sr", "2d", 0, 0.5, 0.5], ["Sr", "4g", 0, 0.3328, 0], ["Sr", "4h", 0, 0.1651, 0.5], ["Te", "4i", 0.2562, 0, 0.746], ["Te", "8j", 0.2446, 0.3296, 0.7455]], "relaxed_in": "r²SCAN+rVV10", "starting_structure": "a calculated one from the Alexandria database"}, "ground_state": {"method": "r²SCAN+rVV10", "program": "dft", "energy_above_hull_meV_per_atom": 7, "magnetic_order": "none"}, "notes_on_the_results": {"notes": ["The direction of the lowest principal value lies along b.", "The conductivity would be 33% higher without four-phonon scattering, and unchanged in the relaxation-time approximation.", "Our own correction for the longest sound waves, which phono3py's mesh samples poorly, gives 5% of the conductivity.", "The grains' walls are taken to scatter every phonon. The conductivity in grains includes 0.37 W/(m K) of tunnelling, which was calculated again with the walls' scattering added to the modes' widths. The values by axis within one grain include tunnelling.", "Tunnelling isn't calculated again for the mean values without four-phonon scattering and with one isotope of each element, but is held at 0.37 W/(m K).", "By the fitted force constants, the lowest optical mode at Γ is 63 cm⁻¹, with 54% of its kinetic energy on Te (30% on Te1 and 25% on Te2), 27% on Ba and 19% on Sr; and the lowest mode of the waves that double the cell, at the zone-boundary point q = (1, 0, 0) ≡ (0, 1, 0), is 38 cm⁻¹, with 53% of its kinetic energy on Te (37% on Te1 and 16% on Te2), 24% on Sr (12% on Sr1) and 23% on Ba. Under 40 cm⁻¹ the fit can be off by tens of cm⁻¹, and can hide a weak instability. A mode can be low because its atoms are heavy, so these shares needn't show which atom is held most loosely.", "A separate calculation of its harmonic spectrum, by frozen waves, found no imaginary mode at its own wavevectors."]}, "run_times": {"this_property": ["Drawing of randomly displaced supercells: 1 s on 4 vCPUs (AMD EPYC).", "r²SCAN+rVV10 single point, 122 runs: from 6 s (36 atoms, 4 k-points) to 53 s (60 atoms, 12 k-points) on 16 vCPUs (AMD EPYC), summing to 33 min.", "r²SCAN DFPT permittivity and Born charges with their ground state (12 atoms, 36 k-points, further k-points of its own for the field's response): 65 s on 16 vCPUs (AMD EPYC).", "phono3py and FourPhonon, phonon Boltzmann transport with three-phonon scattering and randomly sampled four-phonon processes, after a fit of force constants to given forces (12 atoms, 810 three-phonon q-points): 6.4 min on 16 vCPUs (AMD EPYC).", "Together these used 11 vCPU-hours."]}}